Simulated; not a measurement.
{"formula": "TlSb(AsO4)2", "space_group": "P-3", "property": "spin–orbit splittings at the band edges", "method": {"name": "r²SCAN with spin–orbit coupling", "program": "dft", "known_error": "In our tests on 11 semiconductors with no atom heavier than tellurium, r²SCAN's split-off energies were typically 5% under the measured ones (in Carrier and Wei, arXiv:cond-mat/0403409), while its gaps are usually too narrow, and its spin splittings have had only one test against measurement (Sakano et al., arXiv:1205.3005)."}, "notes": ["The bands, and so the gap, were made self-consistent with spin–orbit coupling, with no atom moved.", "The crystal has an inversion, which with time reversal keeps every level twofold, so no band's spins are split.", "Coordinates of k are in the reciprocal axes of the conventional cell.", "The remaining notes are on the crystal's structure and ground state.", "The gap in r²SCAN is typically 20 to 30% too narrow, by our tests."], "structure": {"cell": {"a": 4.949, "c": 8.896}, "sites": [["Tl", "1a", 0, 0, 0], ["Sb", "1b", 0, 0, 0.5], ["As", "2d", "1/3", "2/3", 0.297], ["O", "2d", "1/3", "2/3", 0.1137], ["O", "6g", 0.0261, 0.3319, 0.3679]], "relaxed_in": "r²SCAN", "starting_structure": "a calculated one, made by putting other elements into a structure from the Materials Project or the Crystallography Open Database and relaxing it with the learned potential PET-OMat"}, "values": {"r²SCAN_gap_without_the_coupling_eV": 2.76, "r²SCAN_gap_with_the_coupling_eV": 2.75, "valence_top_at": "near k = (0.67, −0.33, 0.21)", "conduction_bottom_at": "A", "valence_spin_splitting_meV": 0, "valence_spin_splitting_coefficient_α_eV_Å": 0, "conduction_spin_splitting_meV": 0, "conduction_spin_splitting_coefficient_α_eV_Å": 0}, "ground_state": {"method": "r²SCAN", "program": "dft", "energy_above_hull_meV_per_atom": 0, "magnetic_order": "none"}, "notes_on_the_results": {"notes": ["Without the coupling, neither edge is a threefold level that lies clear of the other bands, so no split-off energy is given."]}, "run_times": {"this_property": ["r²SCAN+SOC single point with band energies (12 atoms, 75 k-points, with a search for the band edges over many further k-points): 10 s on 16 vCPUs (AMD EPYC)."]}}